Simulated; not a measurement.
{"property": "migration barrier of a dopant or an impurity", "host": "GaAs", "host_structure": "zinc-blende", "guest": "Ru", "defect": "interstitial Ru", "charge": 0, "unpaired_electrons": 2, "choice_of_charge": "A rough first look in r²SCAN tried the charges +2, +1 and 0. This one was taken as the lowest of those over part of the gap. It needn't be the stable one at a given Fermi level.", "definition": "The highest point of the lowest path that was found on which the guest can travel without end in at least one direction, counted from the defect's lowest form (a form is a relaxed local minimum), at a fixed charge and spin. As for diffusion in equilibrium, the path needn't pass through that form, though a guest that starts there has to get out of it first. The guest may take a host atom's site while that atom stays beside it (within 3.3 Å for the lowest form, unless the path has a lower one, and about 4.7 Å on the way, or 0.3 Å more in the larger cell). It leaves out the energy to form the defect, and any trapping at others.", "method": "Plane-wave PAW DFT in our DFT code, on the host's r²SCAN lattice, with the supercell fixed and all atoms free. Forms were relaxed from many starts and joined by climbing-image elastic bands, in r²SCAN at 420 eV, in 64 sites with 2×2×2 k-points. The search then went on from its low forms and hops in 216 sites with one mean-value k-point. In all it took 140 relaxations and 100 bands in r²SCAN. r²SCAN's barrier is from single points on the deciding structures, at 520 eV with 2×2×2 k-points. HSE06's adds to each of those the change from r²SCAN to HSE06 in the 64-site cell, where both relaxed the forms and the bands. HSE06 had no search of its own. The number of unpaired electrons was held, and a path on which it changes could be lower. There is no zero-point, thermal, spin–orbit or added dispersion term.", "known_errors": "Against measured barriers of interstitials, r²SCAN missed 13 in covalent semiconductors, mostly silicon, by 0.11 eV on average (at worst 0.75 too low); 5 of H, Li and He in TiO₂, SnO₂ and In₂O₃ by 0.42 eV on average (at worst 1.15 too low); and 10 loosely measured ones, most in nitrides, by 0.43 eV on average (at worst 1.15 too low). HSE06 did about as well. None was of a halogen or in HfO₂, ZrO₂ or Al₂O₃, and a measured barrier can include trapping or be along a harder direction. The search can miss a lower form or path. A second one, with other random starts and twice the effort, moved 3 of 97 barriers by over 0.1 eV. VASP, on the same structures, came within 0.02 eV of 18 r²SCAN barriers of closed-shell defects in hosts with a gap, on average, and 0.11 at worst.", "doubts": ["Some of these results are doubtful; see the notes after them."], "migration_barrier_eV": {"r2SCAN": 0.88, "HSE06": 0.92}, "r2SCAN_barrier_is_for_travel": "in all three dimensions", "directions": {"about": "These are r²SCAN's as relaxed, and those by extent count from form A. Directions and planes are in the conventional cell, and stand for their equivalents, which together may span more dimensions than one path does. All but the lowest had a lighter search, and so are upper bounds.", "r2SCAN_barriers_by_extent_of_travel_eV": {"in all three dimensions": 0.88}}, "path": {"about": "Structures and energies here are r²SCAN's as relaxed, before the final single points, and energies count from form A. A letter stands for all of a form's copies by symmetry, and a hop may be taken either way. Up to five of the lowest forms are listed, with those on the path. Other atoms than those named may lie well off their sites.", "forms": {"A": {"r2SCAN_energy_eV": 0.0, "is": "Ru between the sites. Nearest to the guest are 4 Ga at 2.53 to 2.54 Å and 6 As at 2.86 to 2.87 Å."}, "B": {"r2SCAN_energy_eV": 0.65, "is": "Ru between the sites. Nearest to the guest are 3 As at 2.47 to 2.49 Å and 3 Ga at 2.53 Å."}, "C": {"r2SCAN_energy_eV": 0.67, "is": "Ru between the sites. Nearest to the guest are 1 As at 2.35 Å, 3 Ga at 2.41 to 2.62 Å and 2 As at 2.58 to 2.60 Å."}, "D": {"r2SCAN_energy_eV": 0.69, "is": "Ru between the sites. Nearest to the guest are 1 As at 2.26 Å, 3 Ga at 2.46 to 2.57 Å and 2 As at 2.74 to 2.78 Å."}, "E": {"r2SCAN_energy_eV": 0.79, "is": "Ru on a site of Ga, with a displaced Ga atom 2.4 Å from it. Nearest to the guest are 1 Ga at 2.38 Å and 4 As at 2.45 to 2.46 Å."}}, "hops": [{"hop": 1, "between": ["A", "C"], "largest_moves": "Ru by 1.4 Å", "r2SCAN_energies_along_it_eV": [0.0, 0.26, 0.88, 0.68, 0.71], "is_the_highest": true, "its_moments_or_occupations_change_on_the_way": true}, {"hop": 2, "between": ["B", "C"], "largest_moves": "Ru by 0.5 Å", "r2SCAN_energies_along_it_eV": [0.65, 0.73, 0.67, 0.69, 0.69]}, {"hop": 3, "between": ["B", "D"], "largest_moves": "Ru by 0.8 Å", "r2SCAN_energies_along_it_eV": [0.65, 0.71, 0.7, 0.69, 0.7]}], "a_sequence_of_hops_that_repeats": [1, 2, 3, 3, 2, 1], "at_the_highest_saddle": "Nearest to the guest are 1 Ga at 2.31 Å, 2 As at 2.41 to 2.47 Å, 2 Ga at 2.64 to 2.69 Å and 1 As at 2.78 Å."}, "other_spins_with_energies_over_this_lowest_form": [{"unpaired_electrons": 0, "is_a_closed_shell": true, "lowest_form_eV": {"r2SCAN_in_the_smaller_cell": 0.64}, "top_of_its_path_eV": {"r2SCAN_in_the_smaller_cell": 1.23}}], "r2SCAN_as_relaxed_by_sites_in_the_supercell_eV": {"64": 0.89, "216": 0.88, "64, for the larger cell's form and saddle": 0.89}, "structures": {"about": "The cells are the host's r²SCAN ones. The atoms are those within 4.5 Å of the guest, in Å from it, as r²SCAN relaxed them. The saddle needn't lie beside the lowest form.", "space_group": "F-43m (216)", "conventional_cell_ang": [[5.667, 0.0, 0.0], [0.0, 5.667, 0.0], [0.0, 0.0, 5.667]], "supercell_ang": [[0.0, 0.0, 17.001], [17.001, 0.0, 0.0], [0.0, 17.001, 0.0]], "lowest_form": ["Ru 0.00 0.00 0.00", "Ga 1.46 1.46 -1.46", "Ga 1.46 -1.47 1.47", "Ga -1.47 -1.47 -1.46", "Ga -1.47 1.46 1.47", "As -0.01 0.00 -2.86", "As 2.86 0.00 0.01", "As -0.01 2.86 0.01", "As -0.01 -2.87 0.01", "As -2.87 -0.01 0.01", "As -0.01 0.00 2.87"], "highest_saddle": ["Ru 0.00 0.00 0.00", "Ga 0.96 -0.83 1.93", "As -0.76 -2.29 0.12", "As 2.33 0.80 0.14", "Ga -2.20 -0.77 -1.26", "Ga 0.85 2.23 -1.24", "As -0.63 0.69 -2.61", "As -0.62 0.69 3.10", "Ga -1.98 2.04 1.55", "As -3.53 0.69 0.19", "As -0.62 3.57 0.20", "Ga 0.76 -3.60 -1.24", "Ga 3.65 -0.71 -1.23", "As 2.20 -2.14 -2.61", "Ga 0.79 -0.72 -4.03", "Ga -2.09 -3.59 1.67"]}, "notes_on_the_results": {"doubts": ["The search reached its limit of time before it had tried every likely hop, so a lower path is likelier than usual."]}, "warnings_in_any_run_including_those_set_aside": {"cutoff_below_recommended": "The cutoff of 420 eV is below the recommended 500 eV.", "changed_orbitals": "An atom's p, d or f electrons moved to other orbitals or atoms between two SCF runs.", "neb_electronic_states": "The barrier may be based on energies from two different electronic states.", "lost_moment": "An atom or the cell lost its initial magnetic moment.", "changed_spin": "The magnetic moment of an atom or the cell changed by 0.1 Bohr magnetons between two SCF runs.", "barrier_in_doubt": "The barrier may be inaccurate.", "neb_end_point": "The last end point is at least 0.012 eV higher than another geometry on the same side of the energy maximum, so the barrier from this end point is underestimated."}, "run_times": ["a first look at one charge, with several r²SCAN relaxations side by side, in our DFT code (65 atoms): 1,684 s on 16 vCPUs (AMD EPYC).", "a stretch of the search, which is many r²SCAN relaxations and elastic bands, in our DFT code, 9 runs (65 to 217 atoms): 1,133 to 9,909 s each on 32 vCPUs (AMD EPYC, Intel Xeon).", "r²SCAN single point, in our DFT code, 6 runs (65 atoms): 40 to 206 s each on 16 vCPUs (AMD EPYC, Intel Xeon).", "a stretch of the search, which is many r²SCAN relaxations and elastic bands, in our DFT code, 9 runs (65 atoms): 1,098 to 6,974 s each on 16 vCPUs (Intel Xeon).", "r²SCAN single point, at the higher cutoff and on the finer mesh, in our DFT code, 4 runs (217 atoms): 704 to 1,111 s each on 32 vCPUs (AMD EPYC).", "relaxations in r²SCAN and then in HSE06, in our DFT code (65 atoms): 848 s on 16 vCPUs (AMD EPYC).", "elastic bands in r²SCAN and then in HSE06, with their ends' relaxations, in our DFT code, 6 runs (65 atoms): 2,044 to 7,941 s each on 32 vCPUs (AMD EPYC, Intel Xeon).", "HSE06 single point, in our DFT code (65 atoms): 1,096 s on 16 vCPUs (AMD EPYC)."]}